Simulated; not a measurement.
{"formula": "BaMgPF", "space_group": "P4/nmm", "property": "elastic stiffness", "method": {"name": "r²SCAN, from the stresses under strains of about 1% with the atoms relaxed, at 0 K", "program": "dft", "known_error": "In our tests of r²SCAN on semiconductors and insulators without moments, the bulk modulus was typically 6% from the measured one (167 crystals), and the shear modulus 4%, mostly too high (57)."}, "notes": ["The constants are the independent ones, in Voigt's notation, with x along a and y in the plane of a and b.", "The first three moduli are a polycrystal's, as Hill's means of Reuss's and Voigt's bounds, and they give the sound speeds and the Debye temperature. The hydrostatic bulk modulus is a single crystal's, in the limit of zero pressure. The minimum conductivity is Cahill's estimate of what vibrations alone would carry in the same solid fully disordered, at high temperature, and isn't the crystal's.", "An elastically stable crystal can still have unstable vibrations.", "The remaining notes are on the crystal's structure and ground state.", "The gap in r²SCAN is typically 20 to 30% too narrow, by our tests."], "values": {"bulk_modulus_GPa": 51.8, "shear_modulus_GPa": 31.2, "young_modulus_GPa": 77.9, "poisson_ratio": 0.25, "elastically_stable": true, "elastic_constants_GPa": {"C11": 112, "C12": 17.8, "C13": 35.0, "C33": 70.8, "C44": 29.7, "C66": 32.6}, "density_g_per_cm3": 3.96, "hydrostatic_bulk_modulus_GPa": 51.3, "bulk_modulus_bounds_GPa": [51.3, 52.3], "shear_modulus_bounds_GPa": [30.2, 32.2], "universal_anisotropy_index": 0.35, "bulk_over_shear_modulus": 1.66, "young_moduli_along_x_y_z_GPa": [94.7, 94.7, 51.9], "linear_compressibilities_along_x_y_z_per_TPa": [5.31, 5.31, 8.87], "longitudinal_sound_speed_km_per_s": 4.86, "transverse_sound_speed_km_per_s": 2.81, "mean_sound_speed_km_per_s": 3.12, "debye_temperature_K": 330, "minimum_lattice_thermal_conductivity_W_per_m_K": 0.74}, "structure": {"origin_choice": 2, "cell": {"a": 4.319, "c": 9.518}, "sites": [["Ba", "2c", 0.25, 0.25, 0.3404], ["Mg", "2a", 0.75, 0.25, 0], ["P", "2c", 0.25, 0.25, 0.8478], ["F", "2b", 0.75, 0.25, 0.5]], "relaxed_in": "r²SCAN", "starting_structure": "a calculated one, made by putting other elements into a structure from the Materials Project or the Crystallography Open Database and relaxing it with the learned potential PET-OMat"}, "ground_state": {"method": "r²SCAN", "program": "dft", "energy_above_hull_meV_per_atom": 0, "magnetic_order": "none"}, "run_times": {"this_property": ["r²SCAN relaxation in a fixed cell for the elastic constants, 2 runs (8 atoms, 100 k-points, 4 steps): 8 to 12 s each on 16 vCPUs (AMD EPYC).", "r²SCAN relaxation in a fixed cell for the elastic constants, 3 runs (8 atoms, 100 k-points): from 6 s (1 step) to 15 s (4 steps) on 4 vCPUs (AMD EPYC), summing to 35 s.", "Together these used 7.7 vCPU-minutes."]}}